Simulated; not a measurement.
{"material": "amorphous SiO₂/largely crystalline HfO₂ with an oxide layer of 75% Tb and 25% Sc", "family": "dipole layers between amorphous silica and largely crystalline hafnia", "design": {"dopant": "Sc", "codopant": "Tb", "share": 75}, "added_cations_1e14_per_cm2": {"Sc": 1.81, "Tb": 5.44}, "method": "Learned potentials made this structure. NEP89 quenched the two films, and PET-MAD relaxed them, and then, with every mass set to 25 u, melted the middle of the stack at 5000 K, held it at 3200 K for 4.5 ps, cooled it to 1400 K in 9 ps and then to 100 K, and relaxed it. r²SCAN in our DFT code at 500 eV (PAW, Γ point, dipole correction) then relaxed it for up to 12 steps, towards 0.12 eV/Å. Atoms tagged 0 stayed where the potentials put them, and those tagged 2 moved as one body. The undoped stacks' and crystalline oxides' values were calculated beforehand in our DFT code, with the same PAW files. A threshold shift is the vacuum step of a blank, which is the same stack with a layer of HfO₂, less this stack's. The learned potential is poor for open 4f shells, so it melted Y in place of Tb, and only the DFT relaxation tells the two apart. There Tb is trivalent, with its 4f electrons held in the core, so their levels are left out of the gap.", "check_against_measurements": "This method missed its check: for six elements, differences between mean shifts were 0.32 V off, where 0.25 was allowed and predicting no change gives 0.44. That supports a large change's direction, and not its size. The other quantities are unchecked. Measured with Sc alone, in other stacks: −0.05 V for a whole film of its oxide, with fixed charge taken out (Adachi et al., ECS Transactions 11(4), 157, 2007). No measured shift was compared for Tb.", "limits": "There is no silicon channel, gate metal or fixed charge, and the layer was put at the interface by hand. The potentials have no explicit long-range electrostatics. PET-MAD's energies favour large dipoles more than r²SCAN's do, so it probably exaggerates differences between layers. The slab's free faces can set its gap. The melt's height is fixed by an assumed volume for each oxide, which the added thickness mostly repeats.", "note": "This is one small glass. Its step scatters from glass to glass by 0.6 to 1.2 V, depending on the layer, so only the mean of many is a prediction. A state's shares are as our DFT code divides it among the atoms, and another division would give other shares.", "caution": "Some of these results are doubtful; see the notes after them.", "zero_of_the_shifts": "The blank only adds HfO₂ to HfO₂, which should shift nothing, yet its vacuum step lies 0.26 ± 0.05 V from that of the stack with no layer, for an unknown cause. So the zero of these shifts is unsure by about that much, and those from the blank were mostly more negative than the measured ones. This layer's mean shift is negative from the blank and positive from the stack with no layer, so the calculation doesn't show which way it moves a threshold.", "threshold_shift_of_all_cells_V": {"mean": -0.254, "standard_error": 0.078, "cells": 127, "mean_from_the_stack_with_no_layer": 0.014}, "r2SCAN": {"vacuum_step_hafnia_less_silica_eV": -1.285, "slab_gap_eV": 4.148, "highest_filled_state_shares": {"O": 0.96, "Si": 0.01, "Hf": 0.02, "Tb": 0.01, "Sc": 0.0}, "lowest_empty_state_shares": {"O": 0.27, "Si": 0.03, "Hf": 0.0, "Tb": 0.02, "Sc": 0.67}, "threshold_shift_V": -0.621, "largest_force_left_eV_per_angstrom": 0.084, "dopants": {"Sc": {"effective_coordination_number": 4.31, "oxygen_bond_angstrom": 2.028, "share_of_its_oxygens_on_Si": 0.9, "share_of_its_oxygens_on_Hf": 0.0}, "Tb": {"effective_coordination_number": 5.13, "oxygen_bond_angstrom": 2.266, "share_of_its_oxygens_on_Si": 0.5, "share_of_its_oxygens_on_Hf": 0.5}}, "Si_O_Si_bridges": 40, "oxygens_on_one_Si": 16, "O_O_bonds": 0}, "structure_from_the_learned_potentials": {"cell_angstrom": [10.5, 10.5, 29.0], "elements": "O O O O O Si O Si O O O O Si O Si O Si O Si O O O O Si O Si Si Si O Si O O O Si O Si Si O Si Si O O Si O O Si O Si O O O O O O O Si Si O O O O Si O O O O O O Si O O Si O Hf O O O O Hf Hf O O Hf O O Hf O O Hf O Hf O O O O O Hf O Hf O O O O O O O Hf O O O Hf Hf Hf O O Hf O Hf Hf O O O Hf Hf Hf O O O O O O Hf Hf Hf O O Hf O O O O O O Hf O Tb Tb O O Tb Tb O O O O O Tb Tb O Sc O O O Sc", "tags": "00010111010101100110000000010110111000000010110111001100010111111011110112222121121122112121222212112222122121122112121222111122211211121111121211111111111111111111", "positions_angstrom": [[1.98, 3.914, 7.805], [7.871, 2.614, 7.923], [5.545, 5.747, 6.427], [5.062, 7.933, 10.137], [4.013, 0.08, 5.847], [1.292, 1.354, 11.965], [6.078, 5.483, 9.814], [2.209, 5.577, 10.774], [9.98, 6.447, 5.045], [8.194, 9.074, 14.374], [4.756, 4.007, 8.194], [5.379, 3.093, 10.733], [0.583, 4.335, 8.534], [7.052, 9.602, 9.799], [3.581, 8.249, 10.843], [0.914, 9.46, 8.784], [7.845, 2.907, 6.308], [3.542, 4.849, 10.283], [2.048, 10.459, 9.371], [8.814, 4.104, 5.787], [8.344, 1.584, 5.472], [6.611, 7.559, 8.104], [1.002, 4.284, 5.391], [5.262, 9.753, 6.463], [1.362, 9.98, 6.271], [8.335, 0.04, 5.995], [10.143, 5.045, 5.886], [8.191, 10.291, 10.759], [5.351, 8.254, 5.839], [3.558, 6.535, 16.071], [9.371, 9.276, 11.093], [2.798, 0.661, 8.098], [9.034, 3.812, 12.981], [6.984, 9.474, 13.346], [10.319, 1.318, 12.68], [9.176, 7.733, 5.684], [5.084, 4.227, 6.625], [10.095, 8.07, 6.98], [2.203, 3.553, 6.217], [0.196, 9.522, 7.336], [6.27, 3.27, 6.057], [4.989, 9.603, 8.05], [5.628, 3.386, 12.338], [9.394, 0.018, 7.25], [8.618, 1.194, 10.067], [4.975, 4.339, 9.735], [2.123, 1.965, 5.912], [2.548, 3.822, 12.965], [5.719, 9.68, 14.311], [8.594, 6.154, 11.622], [6.756, 10.362, 6.334], [8.835, 9.25, 5.066], [2.419, 7.168, 10.507], [3.934, 8.258, 12.376], [10.26, 2.956, 8.707], [2.582, 0.539, 6.499], [6.294, 7.138, 6.557], [3.156, 9.659, 10.218], [7.734, 7.048, 5.876], [2.019, 6.493, 16.803], [8.385, 3.76, 10.378], [8.306, 4.561, 11.803], [2.306, 1.194, 15.974], [2.054, 5.293, 12.38], [1.283, 0.902, 10.411], [10.331, 5.324, 7.488], [1.946, 2.83, 11.833], [0.909, 5.092, 9.927], [8.766, 2.611, 9.285], [3.775, 5.006, 15.603], [3.7, 4.014, 5.809], [5.951, 8.733, 9.013], [10.315, 5.156, 18.672], [1.837, 7.406, 22.427], [5.334, 0.723, 23.955], [0.086, 1.036, 22.128], [5.333, 3.53, 23.893], [1.896, 2.304, 20.284], [8.837, 2.156, 22.422], [3.612, 9.291, 19.797], [6.874, 10.243, 17.331], [1.834, 0.723, 23.95], [3.534, 3.72, 19.773], [3.635, 5.285, 18.435], [5.338, 8.783, 23.901], [5.338, 7.407, 22.432], [3.564, 7.758, 18.63], [8.879, 10.099, 19.42], [3.587, 10.072, 23.526], [6.994, 8.15, 12.425], [0.088, 10.074, 23.524], [7.21, 2.275, 18.236], [3.586, 1.038, 22.135], [8.837, 5.971, 23.952], [5.332, 5.97, 23.955], [7.09, 8.815, 21.95], [1.788, 1.014, 17.954], [0.086, 6.29, 22.133], [5.527, 1.093, 18.055], [5.446, 7.674, 20.354], [1.835, 5.97, 23.948], [3.586, 6.29, 22.132], [1.833, 3.53, 23.888], [7.086, 6.291, 22.14], [2.803, 2.892, 17.929], [3.58, 3.56, 21.938], [0.084, 4.819, 23.517], [8.896, 7.229, 16.484], [0.086, 8.81, 21.947], [7.325, 5.213, 18.62], [0.223, 3.469, 19.78], [3.582, 4.82, 23.519], [5.335, 2.156, 22.426], [8.839, 2.844, 20.327], [0.08, 2.135, 18.252], [7.088, 10.073, 23.531], [5.213, 2.335, 19.939], [1.835, 2.155, 22.419], [7.142, 9.056, 19.838], [1.84, 8.781, 23.896], [8.835, 3.532, 23.891], [0.081, 3.561, 21.934], [3.367, 3.069, 15.991], [5.33, 6.396, 18.784], [0.054, 9.021, 19.889], [3.19, 7.835, 15.163], [7.084, 3.564, 21.94], [7.086, 1.041, 22.141], [8.838, 8.782, 23.904], [1.754, 7.7, 20.395], [2.051, 3.305, 14.393], [7.084, 4.821, 23.524], [6.969, 3.563, 19.762], [1.88, 6.362, 18.851], [0.208, 7.719, 18.381], [8.841, 0.724, 23.952], [8.86, 6.53, 18.383], [1.655, 10.149, 19.576], [5.33, 4.834, 20.125], [8.833, 7.573, 20.256], [9.084, 1.457, 15.254], [3.595, 8.814, 21.945], [3.671, 0.173, 18.224], [8.838, 7.409, 22.432], [4.198, 3.776, 12.992], [8.848, 1.0, 17.429], [6.864, 8.372, 16.179], [0.478, 8.88, 14.175], [6.645, 4.752, 12.278], [0.567, 0.616, 14.728], [3.545, 9.519, 13.971], [0.346, 10.21, 16.93], [5.53, 10.186, 19.794], [7.026, 7.744, 18.322], [5.095, 6.922, 16.682], [6.474, 2.356, 13.177], [9.465, 8.03, 12.763], [0.525, 8.064, 16.177], [7.516, 0.156, 12.282], [6.538, 6.6, 11.299], [1.835, 4.83, 20.155], [4.994, 2.061, 16.402], [2.188, 0.458, 12.996], [8.447, 1.984, 13.45]]}, "structure_after_r2SCAN": {"cell_angstrom": [10.5, 10.5, 29.0], "elements": "O O O O O Si O Si O O O O Si O Si O Si O Si O O O O Si O Si Si Si O Si O O O Si O Si Si O Si Si O O Si O O Si O Si O O O O O O O Si Si O O O O Si O O O O O O Si O O Si O Hf O O O O Hf Hf O O Hf O O Hf O O Hf O Hf O O O O O Hf O Hf O O O O O O O Hf O O O Hf Hf Hf O O Hf O Hf Hf O O O Hf Hf Hf O O O O O O Hf Hf Hf O O Hf O O O O O O Hf O Tb Tb O O Tb Tb O O O O O Tb Tb O Sc O O O Sc", "tags": "00010111010101100110000000010110111000000010110111001100010111111011110112222121121122112121222212112222122121122112121222111122211211121111121211111111111111111111", "positions_angstrom": [[1.98, 3.914, 7.805], [7.871, 2.614, 7.923], [5.545, 5.747, 6.427], [5.053, 7.938, 10.127], [4.013, 0.08, 5.847], [1.322, 1.412, 11.909], [6.117, 5.496, 9.784], [2.228, 5.605, 10.762], [9.98, 6.447, 5.045], [8.276, 9.138, 14.3], [4.756, 4.007, 8.194], [5.388, 3.121, 10.716], [0.583, 4.335, 8.534], [7.068, 9.576, 9.788], [3.582, 8.269, 10.845], [0.914, 9.46, 8.784], [7.845, 2.907, 6.308], [3.585, 4.924, 10.278], [2.046, 10.466, 9.364], [8.814, 4.104, 5.787], [8.344, 1.584, 5.472], [6.611, 7.559, 8.104], [1.002, 4.284, 5.391], [5.262, 9.753, 6.463], [1.362, 9.98, 6.271], [8.335, 0.04, 5.995], [10.143, 5.045, 5.886], [8.199, 10.304, 10.726], [5.351, 8.254, 5.839], [3.63, 6.57, 16.021], [9.407, 9.325, 11.068], [2.798, 0.661, 8.098], [9.056, 3.862, 12.982], [7.033, 9.497, 13.3], [10.35, 1.386, 12.62], [9.176, 7.733, 5.684], [5.084, 4.227, 6.625], [10.095, 8.07, 6.98], [2.203, 3.553, 6.217], [0.196, 9.522, 7.336], [6.27, 3.27, 6.057], [4.989, 9.603, 8.05], [5.655, 3.411, 12.313], [9.394, 0.018, 7.25], [8.609, 1.198, 10.028], [4.997, 4.368, 9.722], [2.123, 1.965, 5.912], [2.573, 3.85, 12.942], [5.781, 9.696, 14.286], [8.612, 6.17, 11.577], [6.756, 10.362, 6.334], [8.835, 9.25, 5.066], [2.407, 7.202, 10.508], [3.944, 8.282, 12.377], [10.26, 2.956, 8.707], [2.582, 0.539, 6.499], [6.294, 7.138, 6.557], [3.152, 9.678, 10.222], [7.734, 7.048, 5.876], [2.1, 6.467, 16.762], [8.391, 3.752, 10.386], [8.324, 4.585, 11.792], [2.439, 1.218, 15.903], [2.087, 5.327, 12.37], [1.286, 0.947, 10.364], [10.331, 5.324, 7.488], [1.981, 2.886, 11.782], [0.932, 5.099, 9.921], [8.767, 2.619, 9.278], [3.849, 5.059, 15.501], [3.7, 4.014, 5.809], [5.948, 8.734, 9.006], [10.411, 5.2, 18.624], [1.951, 7.471, 22.357], [5.449, 0.788, 23.885], [0.201, 1.101, 22.059], [5.448, 3.595, 23.823], [2.01, 2.358, 20.212], [8.952, 2.221, 22.352], [3.713, 9.331, 19.729], [6.959, 10.289, 17.29], [1.949, 0.788, 23.88], [3.644, 3.768, 19.705], [3.748, 5.331, 18.377], [5.452, 8.848, 23.831], [5.452, 7.472, 22.362], [3.667, 7.807, 18.558], [8.984, 10.139, 19.359], [3.702, 10.137, 23.457], [7.029, 8.164, 12.4], [0.203, 10.139, 23.455], [7.296, 2.342, 18.169], [3.7, 1.102, 22.065], [8.951, 6.036, 23.882], [5.446, 6.034, 23.885], [7.205, 8.88, 21.88], [1.901, 1.052, 17.885], [0.201, 6.354, 22.063], [5.62, 1.153, 17.999], [5.558, 7.72, 20.281], [1.949, 6.035, 23.878], [3.7, 6.355, 22.062], [1.947, 3.595, 23.818], [7.2, 6.356, 22.07], [2.916, 2.94, 17.858], [3.694, 3.625, 21.868], [0.198, 4.884, 23.447], [9.01, 7.295, 16.423], [0.2, 8.875, 21.877], [7.439, 5.261, 18.557], [0.33, 3.516, 19.71], [3.697, 4.885, 23.449], [5.45, 2.22, 22.356], [8.95, 2.878, 20.249], [0.205, 2.192, 18.177], [7.202, 10.138, 23.461], [5.323, 2.389, 19.882], [1.95, 2.22, 22.349], [7.24, 9.107, 19.768], [1.954, 8.846, 23.826], [8.949, 3.596, 23.821], [0.196, 3.626, 21.864], [3.46, 3.11, 15.923], [5.448, 6.435, 18.717], [0.162, 9.068, 19.82], [3.18, 7.906, 15.183], [7.199, 3.629, 21.87], [7.201, 1.106, 22.071], [8.952, 8.847, 23.834], [1.872, 7.763, 20.328], [2.064, 3.329, 14.364], [7.199, 4.886, 23.454], [7.082, 3.619, 19.696], [1.982, 6.403, 18.801], [0.319, 7.76, 18.319], [8.956, 0.789, 23.882], [8.972, 6.587, 18.315], [1.756, 10.2, 19.506], [5.443, 4.886, 20.06], [8.944, 7.625, 20.188], [9.143, 1.498, 15.207], [3.709, 8.878, 21.875], [3.778, 0.211, 18.161], [8.952, 7.474, 22.362], [4.223, 3.777, 12.981], [8.944, 1.055, 17.386], [6.961, 8.417, 16.117], [0.557, 8.949, 14.093], [6.662, 4.783, 12.262], [0.64, 0.676, 14.675], [3.588, 9.596, 13.964], [0.461, 10.254, 16.869], [5.632, 10.235, 19.735], [7.132, 7.782, 18.254], [5.168, 6.963, 16.608], [6.515, 2.383, 13.137], [9.534, 8.048, 12.715], [0.665, 8.094, 16.098], [7.513, 0.181, 12.228], [6.565, 6.619, 11.264], [1.947, 4.877, 20.096], [5.096, 2.125, 16.342], [2.234, 0.525, 12.927], [8.494, 2.014, 13.412]]}, "notes_on_the_results": {"known_limit": "Where our DFT code holds a lanthanide's 4f shell in the core, it uses pslibrary's PAW files with an added f projector. That projector was set by agreement with VASP, so a repeat in VASP isn't wholly independent. "}, "run_times": ["melt and quench of 2 cells with the learned potential PET-MAD, 64 runs (164 atoms): 1,965 to 4,419 s each on 4 vCPUs (AMD EPYC, Intel Xeon).", "r²SCAN relaxation in our DFT code, 128 runs (164 atoms): 109 to 863 s each on 16 vCPUs (AMD EPYC, Intel Xeon).", "HSE06 single point in our DFT code, 4 runs (164 atoms): 542 to 845 s each on 16 vCPUs (AMD EPYC, Intel Xeon)."]}